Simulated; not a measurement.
{"material": "amorphous Sn₅₁In₄₁W₈ oxide", "nominal_atomic_percent": {"In": 14.26, "O": 65.22, "Sn": 17.74, "W": 2.78}, "how_its_cells_were_made": "The learned potential PET-MAD-S 1.6 cooled 6 melts of about 99 atoms (starting temperature 3400 to 3800 K) at 74 to 85 K/ps, with its pressure corrected to DFT's, to 45% of their starting temperature, and then to 300 K in a few ps. VASP, in r²SCAN+rVV10 without spin, then relaxed each glass's atoms and volume at 0 K. Springs kept the hot anions from pairing. So fast a quench leaves more disorder than a real glass has, and the composition may really crystallise or unmix.", "cell": "Number 3 of 6. One cell's values scatter about the glass's.", "atoms_in_the_cell": {"In": 14, "O": 63, "Sn": 18, "W": 2}, "structure": {"method": "A learned potential's quench, last relaxed in r²SCAN+rVV10 by our DFT code.", "cubic_cell_side_angstrom": 10.875, "positions_angstrom": {"In": [[10.74, 4.76, 1.17], [9.46, 2.28, 8.21], [0.69, 2.66, 3.51], [4.34, 7.07, 8.27], [6.93, 9.36, 4.19], [8.1, 7.37, 7.55], [4.44, 7.03, 5.0], [2.51, 10.22, 9.45], [3.23, 4.07, 6.27], [6.08, 9.14, 10.0], [4.91, 5.74, 0.31], [1.33, 0.45, 5.87], [6.31, 4.32, 6.25], [9.76, 9.87, 9.93]], "O": [[3.5, 7.7, 3.17], [10.13, 4.2, 7.58], [3.59, 5.12, 1.87], [6.66, 5.39, 10.15], [0.83, 2.76, 1.36], [1.81, 5.57, 7.18], [9.32, 1.98, 2.81], [6.35, 7.65, 8.54], [7.54, 10.7, 7.68], [0.21, 9.27, 5.95], [7.4, 7.78, 2.78], [0.57, 5.56, 10.14], [5.23, 1.04, 9.16], [7.48, 2.87, 8.86], [5.82, 5.77, 4.08], [3.2, 7.99, 6.56], [4.36, 9.31, 8.67], [5.16, 10.17, 3.14], [6.5, 1.43, 3.74], [1.5, 8.22, 8.73], [1.1, 6.66, 1.54], [2.93, 1.4, 10.21], [4.42, 2.03, 2.59], [9.31, 3.48, 0.28], [10.44, 8.09, 0.02], [0.66, 0.04, 9.75], [0.68, 4.7, 3.19], [1.18, 7.17, 4.67], [6.73, 1.99, 0.84], [10.35, 0.88, 6.89], [9.41, 8.83, 8.15], [8.9, 5.96, 1.51], [4.64, 3.55, 10.48], [7.96, 9.04, 10.83], [0.58, 0.6, 3.91], [7.75, 4.13, 4.39], [5.32, 0.61, 6.15], [5.55, 8.7, 5.63], [10.23, 6.75, 6.55], [8.6, 0.05, 4.72], [4.72, 5.66, 6.74], [5.31, 7.81, 0.65], [5.04, 2.99, 7.56], [4.95, 3.27, 4.95], [9.28, 6.14, 4.18], [7.68, 2.5, 6.37], [9.11, 1.0, 9.85], [3.26, 5.22, 4.47], [5.19, 10.55, 0.71], [3.16, 10.56, 4.9], [10.36, 10.79, 1.12], [10.13, 3.11, 5.1], [2.62, 9.01, 0.42], [6.39, 4.51, 1.85], [8.38, 8.52, 5.61], [9.88, 8.85, 2.97], [3.31, 6.38, 9.92], [7.63, 10.61, 2.2], [2.71, 3.4, 8.25], [2.42, 2.36, 5.13], [7.86, 5.53, 6.73], [2.65, 0.09, 7.46], [0.38, 2.7, 9.31]], "Sn": [[0.96, 4.42, 8.61], [9.19, 10.18, 6.66], [2.1, 6.13, 3.12], [9.8, 0.03, 2.94], [8.91, 7.96, 1.33], [7.42, 3.69, 10.7], [1.23, 7.52, 6.84], [6.47, 1.49, 7.65], [4.79, 4.15, 3.12], [9.53, 4.89, 5.78], [4.15, 9.88, 6.61], [8.3, 2.19, 4.49], [4.26, 1.34, 4.53], [4.15, 8.97, 1.76], [10.15, 7.85, 4.69], [10.75, 1.61, 0.05], [1.49, 7.36, 10.58], [7.58, 5.72, 3.07]], "W": [[4.0, 2.44, 9.29], [6.16, 0.75, 1.96]]}}, "density": {"method": "The volume that VASP's r²SCAN+rVV10 gave after the learned potential's quench.", "known_error": "It was 4% from the measured density (root mean square) in 45 oxide glasses and dense films.", "g_per_cm3": 6.61}, "thermal_conductivity": {"method": "Calculated by the harmonic theory of Allen and Feldman, in r²SCAN+rVV10 without spin, by our plane-wave PAW DFT code. That relaxed the cell's atoms again at its volume, to 0.003 eV/Å, and found its force constants by perturbation theory, at 500 eV and Γ. They were interpolated to 4×4×4 wavevectors, with the long-ranged forces of the Born charges. A mode's diffusivity sums its couplings to the others by the heat flux, and we gave that sum's delta function a Gaussian's standard deviation of 1.1 meV, which is four spacings of the lower half of the modes. The modes have Bose–Einstein statistics, and the structure is frozen at every temperature. Anharmonicity, the long free paths of sound waves, any electrons' heat and a film's interfaces are left out.", "known_error": "It usually reads low, and it failed its check on films. For about 55 bulk oxide glasses at room temperature, it gave a median 0.8 of the measured value, and 0.65 to 1.1 for eight in ten. About a quarter of those were measured as diffusivities, which we multiplied by our own heat capacities. For 19 oxide and nitride films the median was 0.8 too, but that range was 0.5 to 1.6, and it predicted the changes between one laboratory's films no better than assuming none. In–Zn and In–Ga–Zn oxides read 0.45 to 0.75, and no oxide of Hf or Zr could be checked. Other temperatures are nearly unchecked, and the cold values can be much lower still, as Si₃N₄'s was at 100 K.", "at_300_k_w_per_m_k": 0.724, "along_x_y_and_z_at_300_k_w_per_m_k": [0.714, 0.773, 0.686], "by_temperature_w_per_m_k": {"100 K": 0.401, "150 K": 0.53, "200 K": 0.619, "250 K": 0.681, "300 K": 0.724, "400 K": 0.778, "500 K": 0.807, "600 K": 0.824}}, "dielectric_response": {"method": "Perturbation theory in r²SCAN+rVV10 by our DFT code, on a shifted 2×2×2 mesh, with the ions' part from the harmonic modes at Γ. One soft mode can dominate that part in a cell.", "known_error": "These weren't themselves checked against measurements. In 356 oxide cells both constants were a median 2% above those of a method in VASP, whose static constant erred by about 25% against measured oxides. That one was 1.6 to 1.8 times too high for five of nine films with much La or Zr, and only 0.4 to 0.6 of the four highest measured constants, those of Nb₂O₅, SrTa₂O₆, LaLuO₃ and a bismuth borate.", "electronic_dielectric_constant": 4.27, "static_dielectric_constant": 14.0, "mean_born_charges_e": {"In": 3.38, "O": -2.08, "Sn": 4.06, "W": 5.36}}, "run_times": ["r²SCAN+rVV10 relaxation, perturbation theory with a field and Allen–Feldman sums in our DFT code (97 atoms): 596 s on 16 vCPUs (AMD EPYC)."]}